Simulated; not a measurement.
{"guest": "Mo", "face": "CsCl-type RuSi(110)", "about": "Mo in place of Si, from the face inwards. That bears on whether it gathers at the face of a growing film of RuSi, or is buried in it. The face was cut from the crystal with a = 2.93 Å, with Ru and Si outermost.", "method": "Plane-wave PAW DFT in VASP 6.6.1, with its usual datasets at 450 eV. rev-vdW-DF2 made the structures, from the proposals of the learned potential PET-MAD. RPBE, BEEF-vdW and r²SCAN+rVV10 are single points on those, with all lengths scaled to each one's own lattice. The face is an ideal one, in a small cell with no other defect, and energies are electronic unless they say otherwise. The slab is Ru36Si36, 10.4 Å thick with its lowest 24 atoms held, in a cell of 0.73 nm² by 23.9 Å. Its k-mesh is 3×3 for structures and 4×4 shifted for energies, which are extrapolated from a Gaussian smearing of 0.2 eV, and have a dipole correction. The slab's runs have no spin, and each state was tested for a magnet from one start in rev-vdW-DF2. Against rev-vdW-DF2's, lengths are +0.6% in RPBE, +0.3% in BEEF-vdW, -0.6% in r²SCAN+rVV10. The guest is counted from solid Mo, and the atom that it replaces from solid Si, which needn't be in equilibrium with this compound.", "search": "One Si atom was replaced in each of 3 of its planes. At each site, PET-MAD relaxed 32 starts up to 1.5 Å off the site, and DFT the lowest one or two that stayed within 2.4 Å of it and left the other atoms on theirs. Any structure in which whole planes of the film had slid was set aside, even if lower, since these values are for the unfaulted film. The guest may be lower between the atoms, on top of the face, or where a neighbour has filled the site, none of which is sought here, and nor is any barrier.", "known_errors": ["Our check against measurements, mostly quoted ones, had only lone atoms in pure metals, with no halogen and only two on a lattice site. It added the interstitials' zero-point energies. For the deepest H's energy against the enthalpy of solution in the bulk, in 14 cases (H), rev-vdW-DF2 was off by a mean 0.11 eV (24% of their mean size), and by 21% in the changes between them, which met our mark. The first figure is 42% in RPBE, 52% in BEEF-vdW and 23% in r²SCAN+rVV10. For the face's state against the deepest, beside the enthalpy of segregation, in 15 cases (C, S, Si and H), rev-vdW-DF2 was off by a mean 0.29 eV (23% of their mean size), and by 56% in the changes between them, which missed our mark. The first figure is 25% in RPBE, 25% in BEEF-vdW and 30% in r²SCAN+rVV10. Those on a lattice site were off by 0.70 eV (50%) and 0.75 eV (79%), against measurements that we had marked beforehand as weak.", "In random samples, the differences between a case's states and tops moved by a mean 0.01 eV (1% of their mean size) and at most 0.10 eV, in 174 cases, with two more k-points each way in rev-vdW-DF2. Lone atoms' formation energies then moved by a mean 0.01 eV (1% of their mean size) and at most 0.14 eV, in 171 cases. The Bader charges' grid wasn't tested.", "Our DFT code, a second code with its own datasets, differed on the energies between states and tops by a mean 0.02 eV (1% of their mean size) and at most 0.14 eV, in 122 cases, and in r²SCAN+rVV10 by a mean 0.02 eV (1% of their mean size) and at most 0.15 eV, in 122 cases. It didn't repeat the formation energies.", "On lattice sites, a larger slab moved those differences in rev-vdW-DF2 by a mean 0.11 eV (13% of their mean size) and at most 0.53 eV, in 18 cases, and the formation energies by a mean 0.09 eV (5% of their mean size) and at most 0.59 eV, in 20 cases.", "Between the atoms, a larger slab moved those differences in rev-vdW-DF2 by a mean 0.08 eV (4% of their mean size) and at most 0.37 eV, in 9 cases, and the formation energies by a mean 0.05 eV (4% of their mean size) and at most 0.20 eV, in 9 cases.", "With three times the starts, on the same potential, 1 of 119 states and 1 of 15 tops were new or over 0.05 eV lower."], "sites": [{"site_under_the_outermost_atoms_Å": 0.0, "the_guest_lies": "in the site", "formation_energy_eV": {"rev-vdW-DF2": 1.87, "RPBE": 1.8, "BEEF-vdW": 1.84, "r²SCAN+rVV10": 1.97, "range": "0.17 eV, 9% of their mean size", "signs": "agree"}, "energy_over_that_at_4.2_Å_eV": {"rev-vdW-DF2": -0.27, "RPBE": -0.34, "BEEF-vdW": -0.35, "r²SCAN+rVV10": -0.33, "range": "0.08 eV, 25% of their mean size", "signs": "agree"}, "in_rev-vdW-DF2": {"move_off_the_site_Å": 0.05, "height_over_the_clean_face's_outermost_atoms_Å": 0.05, "nearest_neighbours_Å": {"Ru": [2.62, 2.62, 2.62, 2.62, 2.64, 2.64], "Si": [2.8, 2.8, 2.99, 2.99]}, "bader_charge_e": 0.71, "largest_move_of_a_film_atom_Å": 0.17, "it_and_its_neighbours_Å": "Mo 0.00 0.00 0.05; Ru 1.50 2.13 -0.18; Ru -1.50 -2.13 -0.18; Ru 2.52 -0.67 -0.16; Ru -2.52 0.67 -0.17; Ru -0.50 1.37 -2.16; Ru 0.50 -1.37 -2.16; Si 0.95 -2.64 0.10; Si -0.95 2.64 0.10; Si 1.97 0.70 -2.08; Si -1.97 -0.70 -2.08"}}, {"site_under_the_outermost_atoms_Å": 2.1, "the_guest_lies": "in the site", "formation_energy_eV": {"rev-vdW-DF2": 1.56, "RPBE": 1.57, "BEEF-vdW": 1.62, "r²SCAN+rVV10": 1.7, "range": "0.14 eV, 9% of their mean size", "signs": "agree"}, "energy_over_that_at_4.2_Å_eV": {"rev-vdW-DF2": -0.57, "RPBE": -0.58, "BEEF-vdW": -0.57, "r²SCAN+rVV10": -0.6, "range": "0.03 eV, 5% of their mean size", "signs": "agree"}, "in_rev-vdW-DF2": {"move_off_the_site_Å": 0.14, "height_over_the_clean_face's_outermost_atoms_Å": -1.96, "nearest_neighbours_Å": {"Ru": [2.44, 2.44, 2.58, 2.59, 2.59, 2.59, 2.73, 2.73], "Si": [2.85, 2.85, 2.93, 2.93]}, "bader_charge_e": 0.9, "largest_move_of_a_film_atom_Å": 0.13, "it_and_its_neighbours_Å": "Mo 0.00 0.00 -1.96; Ru 0.52 -1.46 -0.08; Ru -0.52 1.46 -0.08; Ru -1.48 -2.11 -2.20; Ru 1.48 2.11 -2.20; Ru -2.48 0.71 -2.19; Ru 2.48 -0.70 -2.19; Ru 0.50 -1.40 -4.26; Ru -0.50 1.40 -4.26; Si -1.94 -0.68 0.01; Si 1.94 0.68 0.01; Si 0.98 -2.76 -2.12; Si -0.98 2.76 -2.12"}}, {"site_under_the_outermost_atoms_Å": 4.2, "the_guest_lies": "in the site", "formation_energy_eV": {"rev-vdW-DF2": 2.13, "RPBE": 2.15, "BEEF-vdW": 2.19, "r²SCAN+rVV10": 2.3, "range": "0.17 eV, 8% of their mean size", "signs": "agree"}, "in_rev-vdW-DF2": {"move_off_the_site_Å": 0.1, "height_over_the_clean_face's_outermost_atoms_Å": -4.12, "nearest_neighbours_Å": {"Ru": [2.5, 2.5, 2.58, 2.58, 2.58, 2.58, 2.66, 2.66], "Si": [2.92, 2.92, 2.93, 2.93, 2.98, 2.99]}, "bader_charge_e": 0.88, "largest_move_of_a_film_atom_Å": 0.12, "it_and_its_neighbours_Å": "Mo 0.00 0.00 -4.12; Ru 0.50 -1.43 -2.14; Ru -0.51 1.43 -2.14; Ru 2.48 -0.70 -4.23; Ru -2.48 0.70 -4.24; Ru 1.49 2.11 -4.24; Ru -1.49 -2.11 -4.24; Ru -0.49 1.40 -6.32; Ru 0.49 -1.40 -6.32; Si 1.96 0.69 -2.07; Si -1.96 -0.69 -2.07; Si 0.98 -2.76 -4.20; Si -0.98 2.76 -4.20; Si -1.94 -0.68 -6.28; Si 1.94 0.68 -6.28"}}], "run_times": ["rev-vdW-DF2 single points on a crystal at several volumes in VASP, 3 runs (1 to 2 atoms): 353 to 395 s each on 16 vCPUs (AMD EPYC).", "RPBE single points on a crystal at several volumes in VASP, 3 runs (1 to 2 atoms): 23 to 31 s each on 16 vCPUs (AMD EPYC).", "BEEF-vdW single points on a crystal at several volumes in VASP, 3 runs (1 to 2 atoms): 395 to 431 s each on 16 vCPUs (AMD EPYC).", "r²SCAN+rVV10 single points on a crystal at several volumes in VASP, 3 runs (1 to 2 atoms): 89 to 367 s each on 16 vCPUs (AMD EPYC).", "a search with the learned potential PET-MAD, 4 runs (72 atoms): 36 to 65 s each on 16 vCPUs (AMD EPYC, Intel Xeon).", "rev-vdW-DF2 relaxation of a slab in VASP, with the learned potential PET-MAD choosing the steps, 5 runs (72 atoms): 898 to 1,193 s each on 16 vCPUs (AMD EPYC, Intel Xeon).", "rev-vdW-DF2 single point on a slab in VASP, with Bader's charges by critic2, 4 runs (72 atoms): 500 to 753 s each on 16 vCPUs (AMD EPYC).", "RPBE, BEEF-vdW and r²SCAN+rVV10 single points on a slab in VASP, 4 runs (72 atoms): 2,683 to 3,965 s each on 16 vCPUs (AMD EPYC, Intel Xeon).", "rev-vdW-DF2 test for spin in VASP, 4 runs (72 atoms): 1,393 to 4,299 s each on 16 vCPUs (AMD EPYC, Intel Xeon)."]}